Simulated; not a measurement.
{"material": "amorphous SiO₂/largely crystalline HfO₂ with an oxide layer of 75% Ga and 25% Tl", "family": "dipole layers between amorphous silica and largely crystalline hafnia", "design": {"dopant": "Tl", "codopant": "Ga", "share": 75}, "added_cations_1e14_per_cm2": {"Ga": 5.44, "Tl": 1.81}, "method": "Learned potentials made this structure. NEP89 quenched the two films, and PET-MAD relaxed them, and then, with every mass set to 25 u, melted the middle of the stack at 5000 K, held it at 3200 K for 4.5 ps, cooled it to 1400 K in 9 ps and then to 100 K, and relaxed it. r²SCAN at 500 eV (PAW, Γ point, dipole correction) then relaxed it for up to 12 steps, towards 0.12 eV/Å. Atoms tagged 0 stayed where the potentials put them, and those tagged 2 moved as one body. The undoped stacks' and crystalline oxides' values were calculated beforehand in the DFT code, with the same PAW files. A threshold shift is the vacuum step of a blank, which is the same stack with a layer of HfO₂, less this stack's.", "check_against_measurements": "This method missed its check: for six elements, differences between mean shifts were 0.32 V off, where 0.25 was allowed and predicting no change gives 0.44. That supports a large change's direction, and not its size. The other quantities are unchecked. No measured shift was compared for Ga. No measured shift was compared for Tl.", "limits": "There is no silicon channel, gate metal or fixed charge, and the layer was put at the interface by hand. The potentials have no explicit long-range electrostatics. PET-MAD's energies favour large dipoles more than r²SCAN's do, so it probably exaggerates differences between layers. The slab's free faces can set its gap. The melt's height is fixed by an assumed volume for each oxide, which the added thickness mostly repeats.", "note": "This is one small glass. Its step scatters from glass to glass by 0.6 to 1.2 V, depending on the layer, so only the mean of many is a prediction. A state's shares are as the DFT code divides it among the atoms, and another division would give other shares.", "zero_of_the_shifts": "The blank only adds HfO₂ to HfO₂, which should shift nothing, yet its vacuum step lies 0.26 ± 0.05 V from that of the stack with no layer, for an unknown cause. So the zero of these shifts is unsure by about that much, and those from the blank were mostly more negative than the measured ones.", "threshold_shift_of_all_cells_V": {"mean": -0.435, "standard_error": 0.077, "cells": 125, "mean_from_the_stack_with_no_layer": -0.174}, "r2SCAN": {"vacuum_step_hafnia_less_silica_eV": -1.165, "slab_gap_eV": 3.773, "highest_filled_state_shares": {"O": 0.64, "Si": 0.0, "Hf": 0.05, "Ga": 0.01, "Tl": 0.31}, "lowest_empty_state_shares": {"O": 0.56, "Si": 0.01, "Hf": 0.18, "Ga": 0.2, "Tl": 0.05}, "threshold_shift_V": -0.13, "largest_force_left_eV_per_angstrom": 0.645, "dopants": {"Ga": {"effective_coordination_number": 3.94, "oxygen_bond_angstrom": 1.835, "share_of_its_oxygens_on_Si": 0.22, "share_of_its_oxygens_on_Hf": 0.78}, "Tl": {"effective_coordination_number": 5.17, "oxygen_bond_angstrom": 2.798, "share_of_its_oxygens_on_Si": 0.17, "share_of_its_oxygens_on_Hf": 0.75}}, "Si_O_Si_bridges": 43, "oxygens_on_one_Si": 10, "O_O_bonds": 0}, "structure_from_the_learned_potentials": {"cell_angstrom": [10.5, 10.5, 29.0], "elements": "O O Si O O O O Si O O O Si O O O Si O Si Si O O O O O O O Si O Si Si O O O Si O O Si O Si O Si O O O O Si O O Si O Si O O O O Si O O Si O O Si Si O O Si Si O Si Si O O O O Hf O O O O O O O O O Hf Hf O Hf Hf O O Hf O Hf O O O Hf O Hf Hf O O O O O O Hf Hf O O O Hf Hf O O Hf O Hf O O Hf O O O Hf O O O O Hf Hf O Hf O O O Hf O O O O Hf Hf O Ga Tl Ga O O Ga O O Ga Ga Ga O Tl O O O O", "tags": "100010011000011001001011001001101010111110011001111100111000010011110011221211122212221211122112112121212221221112121211222212211112221121112121111111111111111111", "positions_angstrom": [[6.444, 9.072, 10.102], [10.329, 9.98, 5.659], [3.38, 1.358, 6.362], [6.757, 5.049, 8.556], [0.651, 9.522, 10.231], [6.169, 8.656, 5.859], [4.841, 9.188, 8.041], [1.455, 7.157, 12.592], [5.342, 7.04, 12.019], [3.032, 5.545, 5.434], [8.821, 7.913, 5.735], [7.364, 7.682, 6.403], [7.902, 3.769, 6.587], [8.525, 7.678, 10.657], [0.624, 2.265, 10.493], [0.332, 0.782, 6.478], [10.494, 8.426, 7.768], [4.166, 2.076, 9.372], [10.331, 9.633, 8.857], [9.469, 2.91, 8.583], [9.394, 3.981, 11.17], [4.723, 3.605, 9.183], [4.52, 6.213, 9.681], [5.025, 0.73, 9.815], [10.488, 4.592, 6.879], [1.016, 7.548, 5.468], [10.259, 3.482, 9.894], [3.54, 8.05, 6.097], [9.413, 3.357, 7.023], [4.093, 7.158, 10.957], [7.58, 3.34, 12.919], [0.295, 0.471, 8.081], [9.854, 10.249, 12.507], [10.304, 8.426, 6.137], [0.391, 10.071, 15.25], [1.853, 0.997, 6.042], [8.564, 7.979, 15.095], [2.732, 6.646, 11.69], [1.876, 2.177, 11.498], [5.7, 5.166, 13.799], [0.766, 9.958, 11.794], [9.912, 2.078, 6.155], [6.963, 6.157, 6.099], [7.826, 5.994, 12.427], [0.779, 4.65, 9.352], [3.625, 4.202, 6.2], [1.872, 6.428, 7.6], [8.175, 9.554, 15.281], [7.802, 8.519, 9.458], [3.958, 8.728, 10.477], [5.522, 4.911, 9.627], [7.214, 7.13, 15.511], [3.558, 1.579, 7.969], [3.666, 2.724, 5.511], [6.009, 4.678, 11.144], [5.024, 9.616, 9.581], [0.771, 4.094, 16.887], [4.324, 0.111, 5.895], [2.386, 6.914, 6.116], [5.187, 4.408, 6.568], [7.48, 7.823, 8.002], [8.988, 7.071, 12.104], [4.714, 9.126, 6.44], [2.556, 3.998, 7.424], [8.972, 7.877, 13.539], [9.138, 3.627, 12.756], [6.238, 5.705, 12.371], [1.83, 0.662, 12.068], [6.7, 4.818, 6.945], [1.29, 4.928, 7.836], [9.832, 4.629, 13.85], [8.757, 9.784, 9.172], [6.432, 5.62, 23.501], [1.182, 8.374, 21.741], [9.463, 0.57, 14.292], [1.173, 5.646, 21.55], [0.988, 9.096, 17.815], [9.7, 4.138, 19.716], [8.12, 4.557, 17.668], [4.686, 8.376, 21.729], [4.684, 0.401, 21.544], [6.432, 0.37, 23.497], [1.491, 6.91, 14.177], [2.929, 5.622, 23.495], [9.934, 9.494, 22.038], [8.18, 1.657, 23.134], [2.053, 1.862, 14.867], [8.18, 6.906, 23.131], [0.596, 3.401, 14.843], [7.637, 1.983, 18.012], [2.552, 4.388, 14.97], [4.682, 1.659, 23.128], [4.68, 3.125, 21.739], [4.774, 10.202, 19.118], [6.582, 10.066, 19.871], [9.931, 8.059, 23.566], [2.94, 9.748, 19.897], [9.698, 8.359, 18.241], [6.429, 8.061, 23.553], [6.095, 3.68, 17.968], [4.681, 6.911, 23.123], [7.663, 7.394, 18.471], [6.429, 2.811, 23.562], [4.77, 8.216, 18.797], [1.177, 3.122, 21.738], [9.929, 5.617, 23.501], [8.188, 8.371, 21.741], [1.437, 8.047, 15.829], [9.927, 4.241, 22.031], [9.928, 2.809, 23.559], [2.931, 9.315, 15.488], [5.713, 9.796, 17.042], [8.369, 5.623, 19.44], [2.928, 4.242, 22.031], [2.333, 6.671, 16.918], [2.935, 8.061, 23.552], [9.669, 3.225, 17.827], [9.935, 0.369, 23.51], [7.214, 0.462, 16.575], [2.366, 2.04, 19.791], [2.929, 2.81, 23.558], [2.934, 9.494, 22.027], [8.187, 0.395, 21.553], [4.683, 5.646, 21.546], [6.545, 4.407, 19.753], [1.18, 1.658, 23.13], [2.936, 0.37, 23.495], [3.806, 3.968, 17.702], [8.427, 9.991, 17.824], [9.823, 2.173, 15.93], [8.384, 0.616, 19.506], [6.432, 4.242, 22.033], [8.178, 3.118, 21.738], [1.178, 6.908, 23.13], [9.904, 9.716, 19.898], [10.007, 6.796, 19.309], [8.179, 5.645, 21.549], [1.319, 0.37, 19.342], [10.12, 1.579, 18.935], [2.392, 0.888, 17.551], [1.177, 0.399, 21.549], [6.419, 3.589, 15.855], [6.438, 9.494, 22.028], [6.04, 7.704, 17.474], [9.986, 2.28, 13.284], [6.473, 2.73, 14.181], [2.496, 6.928, 19.49], [1.993, 0.35, 15.846], [7.453, 1.246, 14.741], [9.765, 7.653, 16.172], [2.522, 4.904, 16.727], [1.576, 8.77, 12.507], [3.192, 2.29, 10.608], [3.308, 3.02, 14.01], [6.392, 5.417, 15.456], [3.305, 2.341, 18.323], [4.815, 2.128, 13.789], [4.273, 9.961, 13.352], [5.09, 1.744, 18.375], [0.048, 6.67, 11.909], [1.996, 3.272, 12.683], [5.601, 5.768, 17.1]]}, "structure_after_r2SCAN": {"cell_angstrom": [10.5, 10.5, 29.0], "elements": "O O Si O O O O Si O O O Si O O O Si O Si Si O O O O O O O Si O Si Si O O O Si O O Si O Si O Si O O O O Si O O Si O Si O O O O Si O O Si O O Si Si O O Si Si O Si Si O O O O Hf O O O O O O O O O Hf Hf O Hf Hf O O Hf O Hf O O O Hf O Hf Hf O O O O O O Hf Hf O O O Hf Hf O O Hf O Hf O O Hf O O O Hf O O O O Hf Hf O Hf O O O Hf O O O O Hf Hf O Ga Tl Ga O O Ga O O Ga Ga Ga O Tl O O O O", "tags": "100010011000011001001011001001101010111110011001111100111000010011110011221211122212221211122112112121212221221112121211222212211112221121112121111111111111111111", "positions_angstrom": [[6.464, 9.049, 10.106], [10.329, 9.98, 5.659], [3.38, 1.358, 6.362], [6.757, 5.049, 8.556], [0.691, 9.442, 10.185], [6.169, 8.656, 5.859], [4.841, 9.188, 8.041], [1.468, 7.013, 12.438], [5.35, 7.026, 11.983], [3.032, 5.545, 5.434], [8.821, 7.913, 5.735], [7.364, 7.682, 6.403], [7.902, 3.769, 6.587], [8.557, 7.598, 10.567], [0.682, 2.191, 10.386], [0.332, 0.782, 6.478], [10.494, 8.426, 7.768], [4.21, 2.058, 9.356], [10.331, 9.633, 8.857], [9.469, 2.91, 8.583], [9.46, 3.914, 11.144], [4.723, 3.605, 9.183], [4.587, 6.259, 9.6], [5.131, 0.741, 9.744], [10.488, 4.592, 6.879], [1.016, 7.548, 5.468], [10.314, 3.437, 9.866], [3.54, 8.05, 6.097], [9.413, 3.357, 7.023], [4.131, 7.169, 10.885], [7.64, 3.17, 12.795], [0.295, 0.471, 8.081], [9.838, 10.161, 12.399], [10.304, 8.426, 6.137], [0.479, 9.867, 15.015], [1.853, 0.997, 6.042], [8.717, 7.825, 14.956], [2.759, 6.594, 11.524], [1.891, 2.065, 11.43], [5.729, 5.133, 13.759], [0.774, 9.85, 11.757], [9.912, 2.078, 6.155], [6.963, 6.157, 6.099], [7.835, 5.916, 12.333], [0.814, 4.626, 9.35], [3.625, 4.202, 6.2], [1.872, 6.428, 7.6], [8.303, 9.38, 15.121], [7.819, 8.511, 9.445], [3.987, 8.758, 10.481], [5.52, 4.913, 9.61], [7.402, 6.967, 15.43], [3.558, 1.579, 7.969], [3.666, 2.724, 5.511], [5.962, 4.655, 11.129], [5.062, 9.622, 9.569], [1.003, 3.865, 16.742], [4.324, 0.111, 5.895], [2.386, 6.914, 6.116], [5.187, 4.408, 6.568], [7.48, 7.823, 8.002], [9.041, 6.929, 11.978], [4.714, 9.126, 6.44], [2.556, 3.998, 7.424], [9.127, 7.717, 13.405], [9.196, 3.494, 12.703], [6.24, 5.684, 12.336], [1.823, 0.562, 12.014], [6.7, 4.818, 6.945], [1.29, 4.928, 7.836], [9.863, 4.488, 13.814], [8.764, 9.789, 9.192], [6.756, 5.198, 23.294], [1.506, 7.952, 21.533], [9.51, 0.44, 14.222], [1.498, 5.225, 21.342], [1.216, 8.846, 17.585], [10.025, 3.783, 19.562], [8.445, 4.283, 17.505], [5.01, 7.954, 21.521], [5.009, -0.021, 21.336], [6.757, -0.052, 23.289], [1.554, 6.632, 13.988], [3.254, 5.2, 23.288], [10.259, 9.072, 21.831], [8.504, 1.235, 22.926], [2.188, 1.717, 14.617], [8.505, 6.484, 22.923], [0.763, 3.288, 14.667], [7.975, 1.748, 17.948], [2.737, 4.22, 14.822], [5.006, 1.237, 22.92], [5.005, 2.703, 21.531], [4.941, 10.026, 19.083], [6.839, 9.972, 19.644], [10.256, 7.637, 23.358], [3.123, 9.144, 19.695], [9.92, 8.048, 18.056], [6.754, 7.64, 23.345], [6.451, 3.472, 17.777], [5.006, 6.489, 22.915], [7.964, 7.108, 18.416], [6.754, 2.389, 23.355], [5.151, 7.996, 18.885], [1.502, 2.7, 21.53], [10.253, 5.195, 23.294], [8.512, 7.949, 21.533], [1.629, 7.809, 15.603], [10.251, 3.819, 21.823], [10.253, 2.387, 23.351], [3.042, 9.12, 15.167], [5.827, 9.452, 16.927], [8.726, 5.304, 19.269], [3.253, 3.82, 21.823], [2.579, 6.47, 16.676], [3.259, 7.639, 23.344], [9.973, 2.881, 17.668], [10.259, -0.053, 23.302], [7.267, 0.236, 16.575], [3.358, 1.082, 19.391], [3.254, 2.388, 23.35], [3.259, 9.072, 21.82], [8.512, -0.027, 21.345], [5.007, 5.224, 21.338], [6.865, 4.094, 19.594], [1.504, 1.236, 22.922], [3.26, -0.052, 23.287], [4.014, 3.674, 17.522], [8.629, 9.707, 17.662], [10.054, 1.963, 15.763], [8.724, 0.324, 19.332], [6.756, 3.82, 21.825], [8.502, 2.696, 21.531], [1.503, 6.486, 22.922], [10.206, 9.342, 19.689], [10.359, 6.451, 19.04], [8.503, 5.223, 21.342], [1.65, -0.129, 19.014], [10.538, 1.239, 18.763], [2.415, 0.694, 17.18], [1.502, -0.023, 21.342], [6.681, 3.503, 15.687], [6.763, 9.072, 21.82], [6.292, 7.474, 17.494], [10.06, 2.154, 13.177], [6.593, 2.55, 14.1], [2.842, 6.511, 19.304], [2.066, 0.152, 15.469], [7.507, 1.085, 14.762], [9.952, 7.469, 15.991], [2.75, 4.686, 16.584], [1.514, 8.623, 12.473], [3.267, 2.18, 10.626], [3.443, 2.896, 13.796], [6.555, 5.308, 15.358], [3.668, 1.921, 17.782], [4.942, 1.983, 13.644], [4.683, 9.771, 13.33], [5.506, 1.475, 17.718], [0.086, 6.5, 11.725], [2.007, 3.205, 12.589], [5.842, 5.564, 17.065]]}, "run_times": ["melt and quench of 2 cells with the learned potential PET-MAD, 64 runs (162 atoms): 3,101 to 7,456 s each on 4 vCPUs (AMD EPYC, Intel Xeon).", "r²SCAN relaxation, 126 runs (162 atoms): 112 to 1,014 s each on 16 vCPUs (AMD EPYC, Intel Xeon).", "HSE06 single point, 4 runs (162 atoms): 435 to 557 s each on 16 vCPUs (AMD EPYC)."]}